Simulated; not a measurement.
{"formula": "Y2CuAu3Ge4", "space_group": "P-4m2", "property": "optical response and colour of a metal", "method": {"name": "r²SCAN", "program": "dft", "known_error": "In our tests on 21 metals, its reflectance near 633 nm missed the measured one by 4 percentage points in the median, but by 19 to 28 in copper, TiN and AuAl₂, and in an earlier test by 38 in VN."}, "notes": ["The spectrum is that of independent particles, without local fields or spin–orbit coupling. The free electrons' damping isn't calculated, but taken as 0.1 eV. The transitions between bands are smeared by 0.1 eV, and their lifetimes, which would smooth peaks and dips, are left out.", "A reflectance is a flat surface's at normal incidence, and the colour is that of its mirror reflection in daylight. They and ε are means over polarisations. The film is free-standing and has that mean ε, and the sunlight is AM1.5G. The sphere is far smaller than the wavelength, and a value for a range is a mean over photon energy.", "r²SCAN puts the filled d bands of Au too high, so any transitions from them begin too low, in a true metal by some tenths of an eV.", "The lowest plasmon is taken as the first energy at which ε₁ rises through zero with an ε₂ under 2, or under 5 if that zero is sharp. The strongest peak of energy loss can lie far higher. Over 8 eV ε₁ often grazes zero, so the plasmon can be many eV wide, and another zero could have counted. Its energy hasn't been tested against measurement."], "values": {"unscreened_plasma_energy_of_free_electrons_eV": 3.69, "least_unscreened_plasma_energy_over_polarisations_eV": 2.16, "polarisation_of_plasmon_and_onset": "across c", "lowest_plasmon_eV": 14.84, "interband_onset_eV": null, "reflectance_percent": {"450 nm": 53, "550 nm": 55, "633 nm": 56, "650 nm": 55}, "permittivity_at_633_nm": {"ε1": 0.15, "ε2": 23}, "interband_ε2": {"0.5 eV": 49, "0.75 eV": 32, "1 eV": 23, "1.25 eV": 32, "1.5 eV": 32, "2 eV": 23, "3 eV": 13, "5 eV": 8.0}, "colour_CIELAB": {"L*": 79, "a*": -1, "b*": 2, "C*": 2}, "sunlight_absorbed_by_an_opaque_piece_percent": 42, "daylight_through_a_10_nm_film_percent": 21, "width_of_hyperbolic_range_eV": 0.0, "absorption_of_a_small_sphere_in_water_um2_per_um3": {"400 to 700 nm": 15, "700 to 1350 nm": 4.9}, "mean_interband_ε2_from_800_to_2500_nm": 31}, "structure": {"cell": {"a": 4.144, "c": 11.203}, "sites": [["Y", "2g", 0, 0.5, 0.2253], ["Cu", "1a", 0, 0, 0], ["Au", "1b", 0.5, 0.5, 0], ["Au", "2g", 0, 0.5, 0.648], ["Ge", "1c", 0.5, 0.5, 0.5], ["Ge", "1d", 0, 0, 0.5], ["Ge", "2g", 0, 0.5, 0.8687]], "relaxed_in": "r²SCAN", "starting_structure": "a calculated one from the Alexandria database"}, "ground_state": {"method": "r²SCAN", "program": "dft", "energy_above_hull_meV_per_atom": 71, "magnetic_order": "none"}, "notes_on_the_results": {"notes": ["The free electrons' plasma energy is 3.69 eV (4.2 across c and 2.2 along c). The plasmon is given for light polarised across c, where the crystal conducts best. That polarisation's ε₁ first rises through zero at 1.11 eV, but with an ε₂ of 25 that is too damped to count as a plasmon. The lowest zero that is sharp, or has little loss, is the plasmon at 14.84 eV.", "Up to 8 eV, the mean ε₂ of the transitions between bands has a local peak of 32 at 1.4 eV. For light polarised across c, the ε₂ of the transitions between bands is already over 1 at 0.3 eV, the lowest energy that is looked at, so no onset is given. A clear window, in which it stays under 1 just above the plasmon, is looked for only where the plasmon lies under 5 eV.", "At 633 nm, by axis, ε is 1.9 + 21i across c and −3.3 + 27i along c. Depending on the polarisation, it reflects 53% across c and 61% along c, a contrast of 8 points.", "The absorption of a small sphere of it in water has no strong, clear peak between 0.5 and 5 eV, but rises to 63 μm² per μm³ by 5 eV. The sphere's plasmon needs ε₁ near −3.5 and a small ε₂.", "From 3.22 eV to 4.27 eV, ε₁ is negative for one polarisation and positive for another, and that is the widest of several such stretches. But to count as hyperbolic it has to be larger in size than ε₂ in both, and no such range is 0.05 eV wide. Within that stretch it comes nearest at 3.56 eV, where ε is −3.4 + 11i across c and 2.8 + 12i along c."]}, "run_times": {"this_property": ["r²SCAN single point with independent-particle optics (10 atoms, 324 k-points, 162-point k-mesh for the optics, 144 bands, k·p interpolation between the k-points): 2.1 min on 4 vCPUs (AMD EPYC)."]}}